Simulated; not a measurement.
{"formula": "Cs2HgCd2Se4", "space_group": "C2/m", "property": "relaxed structure and formation energy", "method": {"name": "r²SCAN+rVV10", "program": "dft"}, "notes": ["A learned potential took the relaxation's first steps, and DFT finished it. No distortion of lower symmetry was looked for, except any that an order of spins or orbitals brings, so the crystal may be unstable against one.", "The values with spin–orbit coupling rest on a further run, with no atom moved. All the others leave it out.", "The hull is built from a list of measured and predicted phases of these elements, in the same method. Most of those were relaxed by a learned potential and then loosely by DFT, which in a few left the potential's cell as it was.", "A label such as Se1 counts that element's sites, in the structure's order.", "Our list of phases has no other structure of this formula, so none was compared.", "Without spin–orbit coupling, a narrow gap in r²SCAN+rVV10 of a compound of Sb, Te, Hg or Tl can be too wide as well as too narrow."], "structure": {"cell": {"a": 17.39, "b": 4.199, "c": 8.07, "beta": 107.07}, "sites": [["Cs", "4i", 0.1229, 0, 0.5318], ["Hg", "2a", 0, 0, 0], ["Cd", "4i", 0.3299, 0, 0.0088], ["Se", "4i", 0.2193, 0, 0.1963], ["Se", "4i", 0.4785, 0, 0.2136]], "relaxed_in": "r²SCAN+rVV10", "before_relaxation": {"source": "a calculated one from the Alexandria database", "space_group": "C2/m", "cell": {"a": 18.17, "b": 4.27, "c": 8.179, "beta": 107.61}, "sites": [["Cs", "4i", 0.1231, 0, 0.5266], ["Hg", "2a", 0, 0, 0], ["Cd", "4i", 0.3273, 0, 0.0055], ["Se", "4i", 0.2231, 0, 0.1985], ["Se", "4i", 0.4735, 0, 0.2066]]}}, "values": {"formation_energy_eV_per_atom": -0.908, "energy_above_hull_meV_per_atom": 45, "cohesive_energy_eV_per_atom": 2.66, "band_gap_eV": 1.06, "gap_is_direct": false, "least_direct_gap_eV": 1.09, "density_g_per_cm3": 5.94, "volume_Å3_per_atom": 31.3, "magnetic_order": "none", "formation_energy_with_spin_orbit_eV_per_atom": -0.906, "band_gap_with_spin_orbit_eV": 1.05, "least_direct_gap_with_spin_orbit_eV": 1.08, "dimensions_of_bonding": 3, "is_polar": false, "nearest_neighbours_Å": {"Cd–Se": 2.63, "Hg–Se": 2.81, "Cs–Se": 3.58}, "neighbours": {"Cs": "7 Se at 3.58 to 3.72 Å", "Hg": "4 Se at 2.81 Å [HgSe₄ square, angles 83 to 97°]", "Cd": "4 Se (1 at 2.63, 2 at 2.65 and 1 at 2.77 Å) [CdSe₄ tetrahedron, angles 101 to 118°]", "Se1": "3 Cd (2 at 2.65 and 1 at 2.77 Å) and 3 Cs (1 at 3.58 and 2 at 3.64 Å)", "Se2": "1 Cd at 2.63 Å, 2 Hg at 2.81 Å and 4 Cs (2 at 3.68 and 2 at 3.72 Å)"}, "shortest_distances_of_other_pairs_Å": {"Cd–Cd": 3.45, "Hg–Cd": 3.65}, "lowest_mixture_of_other_formulas": [{"formula": "Cs2Cd3Se4", "space_group": "Ibam", "share_of_atoms": 0.667, "formation_energy_eV_per_atom": -1.053, "structure_is_by_analogy": true}, {"formula": "Cs2Hg3Se4", "space_group": "Ibam", "share_of_atoms": 0.333, "formation_energy_eV_per_atom": -0.754, "structure_is_from": "the Materials Project"}], "energy_above_that_mixture_meV_per_atom": 45}, "notes_on_the_results": {"notes": ["Through its 4 Se, Hg shares edges with 2 Hg, and corners with 4 Cd. Through its 4 Se, Cd shares edges with 2 Cd, and corners with 2 Hg and 2 Cd (Cd–Se–Cd 105°). That count leaves out Cs.", "The formation energy is relative to bcc Cs, solid Hg, hcp Cd and trigonal Se.", "No moments survive from a start with parallel spins.", "The band gap is indirect, from the zone-boundary point k = (1, 0, −0.5) to Γ. The least direct gap lies at Γ. Here k is in the reciprocal axes of the conventional cell."], "on_the_method": {"known_error": "On compounds with a large volume per atom in our tests, it missed measured formation enthalpies by 0.06 eV per atom and volumes by 1.7% on average. Its competing phases and elements may have used any of our builds. Put on one zero, their energies agreed within 0.13 meV per atom in nine of ten, but about one magnetic run in fifty ended in another state."}}, "run_times": {"relaxation_and_ground_state": ["The learned potential PET-MAD, first guess at the structure, which DFT may not use (9 atoms): 11 s on 4 vCPUs (AMD EPYC).", "r²SCAN+rVV10 single point, 2 runs (9 atoms): 13 s (24 k-points) and 16 s (36 k-points, spin-polarised) on 4 vCPUs (Intel Xeon).", "r²SCAN+rVV10 single point (9 atoms, 160 k-points): 15 s on 16 vCPUs (Intel Xeon).", "r²SCAN+rVV10 relaxation (9 atoms, 80 k-points, 6 steps): 23 s on 16 vCPUs (Intel Xeon).", "r²SCAN+rVV10 single point with band energies (9 atoms, 36 k-points, bands at 85 k-points): 14 s on 16 vCPUs (Intel Xeon).", "r²SCAN+rVV10 single point with band energies (9 atoms, 36 k-points, bands at 21 k-points): 18 s on 4 vCPUs (Intel Xeon).", "r²SCAN+rVV10+SOC single point with band energies (9 atoms, 24 k-points, bands at 10 k-points): 18 s on 16 vCPUs (Intel Xeon).", "Together these used 23 vCPU-minutes."]}}